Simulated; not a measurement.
{"formula": "Ag2HgGeS4", "space_group": "Pc", "property": "lattice thermal conductivity", "of": {"temperature_K": 300}, "method": {"name": "the phonons' Boltzmann equation with three-phonon, four-phonon and isotope scattering, and wave-like tunnelling between branches, on forces from r²SCAN", "program": "The DFT code, phono3py 4.13 and FourPhonon 1.3, with our own scripts for the force constants", "known_error": "In our tests near 300 K, some in PBEsol, crystals that were too anharmonic for this method or had imaginary modes came out at 0.3 to 4 times the measured value."}, "notes": ["The crystal is taken as perfectly ordered, and any mixing of its elements on one kind of site, as in a solid solution, would usually lower the conductivity, and greatly if their masses differ widely.", "An element's sites are numbered in the order in which the structure lists them.", "Wavevectors q are in the reciprocal axes of the conventional cell.", "The values leave out spin–orbit coupling.", "The remaining notes are on the crystal's structure and ground state.", "r²SCAN puts Cu's and Ag's filled d levels too high, so such a compound's gap is typically 0.6 to 1.1 eV too narrow, and can close."], "caution": "Some of these results are doubtful; see the notes after them.", "values": {"conductivity_W_per_m_K": null}, "structure": {"cell": {"a": 6.661, "b": 6.928, "c": 10.405, "beta": 129.46}, "sites": [["Ag", "2a", 0, 0.1512, 0], ["Ag", "2a", 0.2283, 0.317, 0.7537], ["Hg", "2a", 0.7211, 0.3116, 0.2383], ["Ge", "2a", 0.491, 0.1822, 0.4975], ["S", "2a", 0.1596, 0.1835, 0.5001], ["S", "2a", 0.3676, 0.3322, 0.267], ["S", "2a", 0.6081, 0.1179, 0.9922], ["S", "2a", 0.8278, 0.3295, 0.7285]], "relaxed_in": "r²SCAN", "starting_structure": "a calculated one from the Materials Project"}, "ground_state": {"method": "r²SCAN", "program": "dft", "energy_above_hull_meV_per_atom": 0, "magnetic_order": "none"}, "notes_on_the_results": {"notes": ["The conductivity isn't settled, since at 300 K the calculated widths of its phonons are on average 8.8% of their frequencies, and we trust this perturbation theory only up to 8%. The fitted force constants give no imaginary phonon.", "The solution itself came to 0.32 W/(m K), as a mean over directions. That and the figures below may be far off, and count as no values. In our tests, crystals that were too anharmonic mostly came out at 0.4 to 0.9 times their measured conductivities, but CuI at 4 times. The force constants were fitted to the forces in 142 randomly displaced supercells, with Born charges found by perturbation theory with r²SCAN.", "By direction, the solution came to 0.34 W/(m K) along a, 0.30 along b and 0.32 along c.", "The heat capacity is 1.65 MJ/(m³ K). In displacements as large as classical thermal motion's, the cubic forces are 23% of the harmonic ones. The strongest bonds set that figure, which says little of a loosely held atom. Over all the modes, most of which carry little heat, the phonons' widths are on average 8.8% of their frequencies. Four-phonon collisions make 30% of the scattering of those that carry the heat.", "Half of the heat is carried by phonons below 18 cm⁻¹, and nine tenths below 122, in a spectrum that reaches 391 and whose widest gap runs from 278 to 345. Half is carried by free paths of over 8.8 nm, in modes that hold 0.35% of the heat capacity. Half is carried by phonons that are faster than 1.3 km/s, and half by those that live longer than 7.9 ps. These medians follow whichever modes still carry the heat, so more scattering can raise them.", "By frequency, in steps of 25 cm⁻¹ from zero, the shares of the heat are 62, 16, 6, 4, 2, 2, 0, 0, 1 and 1%, with 4% above 250. By branch, counted from the lowest at each wavevector, the first 6 carry 26, 34, 3, 1, 3 and 1%, and the other 42 together 32%.", "These are the 8 modes with the largest shares of the heat on this mesh of 405 wavevectors, each with its number of equivalent wavevectors, its frequency, speed and lifetime, and their joint share: branch 2 at q = (0, 1/9, 0), ×2, 8 cm⁻¹, 1.5 km/s, 56 ps, 5.8%; branch 2 at q = (1/9, 1/9, −1/5), ×4, 15 cm⁻¹, 1.8 km/s, 13 ps, 4.3%; branch 1 at q = (0, 1/9, 0), ×2, 8 cm⁻¹, 1.5 km/s, 39 ps, 4.0%; branch 2 at q = (1/9, 0, −1/5), ×2, 12 cm⁻¹, 1.7 km/s, 22 ps, 3.8%; branch 2 at q = (1/9, 0, 0), ×2, 14 cm⁻¹, 1.7 km/s, 17 ps, 3.5%; branch 2 at q = (0, 1/9, 1/5), ×4, 15 cm⁻¹, 1.4 km/s, 17 ps, 3.3%; branch 1 at q = (1/9, 1/9, 0), ×4, 13 cm⁻¹, 1.3 km/s, 18 ps, 3.2%; branch 2 at q = (1/9, 1/9, 0), ×4, 14 cm⁻¹, 1.5 km/s, 11 ps, 2.8%. The modes nearest Γ also stand for the longer waves that the mesh misses, so their shares, and those of the lowest frequencies, depend on the mesh. The four-phonon rates are sampled at random, so the lifetime and share of a mode that is scattered mostly that way can be far off.", "It would be 31% higher without four-phonon scattering, the same with one isotope of each element, and the same by relaxation times, which treat every collision as resisting the flow. Tunnelling between modes gives 47% of it, or 0.15 W/(m K), which is left out of the shares of the heat above. Our own correction for the longest sound waves, which phono3py's mesh samples poorly, gives 10% of the conductivity. In grains of 100 nm, whose walls scatter every phonon, it is 0.29 W/(m K), or 91% as much. That includes 0.15 W/(m K) of tunnelling, which was calculated again with the walls' scattering added to the modes' widths. Of the heat in those grains, tunnelling aside, half is carried below 20 cm⁻¹ and nine tenths below 128, and the lowest three branches carry 57%. With tunnelling, the conductivity within such a grain is 0.31 W/(m K) along a, 0.27 along b and 0.30 along c. Tunnelling isn't calculated again for the mean values without four-phonon scattering and with one isotope of each element, but is held at 0.15 W/(m K).", "By the fitted force constants, the lowest optical mode at Γ is 23 cm⁻¹, with 48% of its kinetic energy on Ag (40% on Ag1) and 43% on Hg; and the lowest mode of the waves that double the cell, at q = (1/2, 1/2, 0), is 22 cm⁻¹, with 47% of its kinetic energy on Hg and 42% on Ag (26% on Ag1 and 16% on Ag2). Under 40 cm⁻¹ the fit can be off by tens of cm⁻¹, and can hide a weak instability. A mode can be low because its atoms are heavy, so these shares needn't show which atom is held most loosely.", "At 300 K its phonons are strongly damped. Heat then also shifts their frequencies, which is left out, and can change the value by a third or more.", "A separate calculation of its harmonic spectrum, by frozen waves, found no imaginary mode at its own wavevectors."]}, "run_times": {"this_property": ["Drawing of randomly displaced supercells: 3 s on 4 vCPUs (AMD EPYC).", "r²SCAN single point, 76 runs: from 18 s (48 atoms, 2×2×2 k-mesh) to 7.8 min (80 atoms, 2×2×2 k-mesh) on 4 vCPUs, summing to 96 min.", "r²SCAN single point, 69 runs: from 6 s (48 atoms, 6 k-points) to 63 s (80 atoms, 6 k-points) on 16 vCPUs, summing to 20 min.", "r²SCAN single point (80 atoms, 6 k-points): 3 s on one H100 GPU.", "r²SCAN DFPT permittivity and Born charges with their ground state (16 atoms, 72 k-points, 294-point k-mesh for the density and further k-points of its own for the field's response): 6.9 min on 16 vCPUs (AMD EPYC).", "phono3py and FourPhonon, phonon Boltzmann transport with three-phonon scattering and randomly sampled four-phonon processes, after a fit of force constants to given forces (16 atoms, 405 three-phonon q-points): 11 min on 16 vCPUs (AMD EPYC).", "Together these used 17 vCPU-hours and 3 s of an H100."]}}